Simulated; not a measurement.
{"formula": "Mg2TiO4", "space_group": "P4_122", "property": "Seebeck coefficient against doping and temperature", "of": {"carriers": "holes"}, "method": {"name": "Boltzmann equation at a constant relaxation time, on r²SCAN's bands with spin–orbit coupling", "program": "The DFT code and BoltzTraP2 26.3.1", "known_error": "In our only tests with gaps over 1 eV in r²SCAN, on three oxides and TiCoSb, whose gaps reach 2.2 eV, it fell short of all 14 measured coefficients, typically by a third. Our checks add no k-points between the lines that a note describes, so a value can occasionally be off by several times what they show, above all where many bands cross near an edge, as in a supercell."}, "notes": ["Each mass is that of one parabolic band with as many holes and the same conductivity or Seebeck coefficient.", "The values without an axis are for grains of all orientations side by side.", "While one sign of carrier conducts, the coefficient depends on how the relaxation time changes with energy, and not on its length. The second set of values has scattering in proportion to the density of states, which in doped crystals missed measurements by more, nearly always falling short, and sometimes had the wrong sign.", "Doping only moves the Fermi level in the static crystal's bands, which is crude at 10²¹ per cm³. Phonon drag and polarons are left out, and whether the crystal can be so doped or so heated isn't calculated.", "The remaining notes are on the crystal's structure and ground state.", "In a wide-gap oxide of Ti, V, Nb, Ta, Mo or W, the gap in r²SCAN is typically 0 to 15% below the measured edge of absorption, by our tests."], "caution": "Some of these results are doubtful; see the notes after them.", "values": {"net_doping_per_cm3": [1e+18, 1e+19, 1e+20, 1e+21], "seebeck_coefficient_microvolt_per_K": {"300 K": [776, 577, 379, 184], "600 K": [838, 639, 441, 243], "900 K": [875, 676, 478, 280]}, "seebeck_coefficient_with_scattering_by_density_of_states_microvolt_per_K": {"300 K": [729, 531, 334, 148], "600 K": [813, 614, 416, 222], "900 K": [857, 659, 461, 264]}, "seebeck_coefficient_by_axis_microvolt_per_K": {"a": {"300 K": [781, 583, 385, 189], "600 K": [840, 642, 443, 245], "900 K": [873, 675, 476, 278]}, "c": {"300 K": [763, 564, 366, 171], "600 K": [832, 633, 435, 239], "900 K": [878, 680, 482, 285]}}, "conductivity_over_relaxation_time_1e18_per_ohm_m_s": {"300 K": [0.0054, 0.054, 0.54, 5.0], "600 K": [0.0037, 0.037, 0.37, 3.5], "900 K": [0.0029, 0.029, 0.29, 2.8]}, "conductivity_over_relaxation_time_by_axis_1e18_per_ohm_m_s": {"a": {"300 K": [0.0055, 0.055, 0.55, 5.2], "600 K": [0.004, 0.04, 0.39, 3.8], "900 K": [0.0031, 0.031, 0.31, 3.0]}, "c": {"300 K": [0.0052, 0.052, 0.51, 4.6], "600 K": [0.0033, 0.033, 0.32, 3.0], "900 K": [0.0025, 0.025, 0.25, 2.4]}}, "fermi_level_below_the_valence_band_top_eV": {"300 K": [-0.17, -0.11, -0.05, 0.01], "600 K": [-0.4, -0.28, -0.17, -0.04], "900 K": [-0.65, -0.47, -0.29, -0.11]}, "conductivity_mass_in_electron_masses": {"300 K": [5.2, 5.2, 5.3, 5.7], "600 K": [7.6, 7.6, 7.6, 8.0], "900 K": [9.7, 9.7, 9.8, 10]}, "seebeck_mass_in_electron_masses": {"300 K": [8.9, 8.9, 8.8, 8.3], "600 K": [7.2, 7.2, 7.2, 6.9], "900 K": [6.4, 6.4, 6.4, 6.2]}, "highest_power_factor_over_relaxation_time_1e10_W_per_m_K2_s": {"300 K": 17, "600 K": 21, "900 K": 22}, "doping_at_that_power_factor_per_cm3": {"300 K": 1e+21, "600 K": 1e+21, "900 K": 1e+21}, "seebeck_coefficient_at_that_power_factor_microvolt_per_K": {"300 K": 184, "600 K": 243, "900 K": 280}, "gap_of_these_bands_eV": 3.96}, "structure": {"cell": {"a": 5.978, "c": 8.396}, "sites": [["Mg", "4a", 0, 0.2485, 0], ["Mg", "4c", 0.2521, 0.2521, 0.375], ["Ti", "4b", 0.5, 0.2365, 0], ["O", "8d", 0.0266, 0.2627, 0.7523], ["O", "8d", 0.2607, 0.4831, 0.9834]], "relaxed_in": "r²SCAN", "starting_structure": "a calculated one from the Materials Cloud three-dimensional crystals database, as copied in the data set Massive Atomic Diversity"}, "ground_state": {"method": "r²SCAN", "program": "dft", "energy_above_hull_meV_per_atom": 5, "magnetic_order": "none"}, "notes_on_the_results": {"notes": ["The holes are so heavy that they may hop rather than move in bands, which the calculation assumes.", "The bands have a gap of 3.96 eV, against a gap of 3.97 eV without spin–orbit coupling.", "Within 0.3 eV of their top, the valence bands have maxima at Γ (one valley), at Γ (one valley, 0.02 eV lower), at Γ (one valley, 0.06 eV lower), at a point near k = (0.2, 0.2, 0.5) (4 valleys, with one spin, 0.07 eV lower) and further off at other points. Here k is in the reciprocal axes of the conventional cell. Valleys with a barrier of under 15 meV between them count as one. Where the coupling parts the spins, a valley that is named for a point may lie beside it. Where two bands cross, the interpolation can make the crossing look like a valley.", "The sums count the calculated bands' states within 1.2 eV of the band edges, with BoltzTraP2's limit on the Fermi function's argument (fd._FD_XMAX) set to 60. For the second set, our script finds the mean squared velocity at each energy in bins of 0.005 meV, on up to eight randomly shifted k-meshes.", "BoltzTraP2 interpolated the bands from 195 k-points that symmetry leaves distinct, and misses further points near the edges by about 1 meV. The crystal's lattice planes lie up to 8.4 Å apart, so each k-point near a band edge was put on a line of 12 across the zone, at right angles to those planes. As a check, the sums were repeated with lines of half as many, and with a Fourier series that is smoother from one line to the next, each time with other random shifts. That changes the given tables of Seebeck coefficients and conductivities by 3% or less, with a coefficient's size taken as at least 86 μV/K and at most 500.", "The highest power factor is sought among the dopings of 10¹⁷ to 10²¹ per cm³ that give the coefficient the carriers' own sign, and leave the Fermi level within 0.5 eV of the gap. At 300, 600 and 900 K it is still rising at one of those limits."]}, "run_times": {"this_property": ["r²SCAN+SOC single point with band energies, 4 runs (28 atoms, 36 k-points): from 18 s (bands at 5 k-points) to 5.3 min (bands at 131 k-points) on 16 vCPUs, summing to 7.1 min.", "BoltzTraP2, band interpolation and Boltzmann transport, 3 runs (28 atoms, 60 bands): from 39 s (195 irreducible k-points) to 2.5 min (109 irreducible k-points) on 4 vCPUs (AMD EPYC), summing to 4.2 min.", "BoltzTraP2, band interpolation and search for valleys (28 atoms, 60 bands, 70 irreducible k-points): 4 s on 4 vCPUs (AMD EPYC).", "Together these used 2.2 vCPU-hours."]}}